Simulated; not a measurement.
{"series": "XPS shifts: oxygen vacancies in amorphous In–Ga–Zn oxides in which Zn is 2/3 of the cations", "what_changes": "how much of the rest is Ga, in place of In, and the rate of cooling where the members' names differ in it", "about": "These values are gathered from the members' own records, and the series may have further members that aren't given here. A pair of members is compared in the methods that have both. The methods disagree on it if two put it in opposite orders, each by more than any stated margin, and it's otherwise too close to tell if one is within that margin. Signs are counted likewise. A percentage is null where the mean size is within the margin. Agreement between methods doesn't show that they're right.", "quantities": [{"quantity": "the mean over a film of the In 3d shift of a metal with a share of the trapped electrons at charge 0, with the hole, in eV", "methods_and_checks": ["Plane-wave PAW DFT in VASP 6.6.1, with the potentials In_d, Ga_d_GW, Zn, O and H, at 450 eV, in a periodic amorphous cell of about 72 metal atoms, made self-consistent at the one k-point (¼, ¼, ¼). Each run begins with a rough one in PBEsol, which in a charged cell gives a BRMIX warning, as it starts from neutral atoms. Every run is a single point at a structure that r²SCAN relaxed in our DFT code, in a cell that a learned potential had quenched. A defect's structure is a minimum from a search about one site. It needn't be the lowest there, nor its charge the stable one. The cell has one defect for about 100 O, and a uniform background cancels any charge. Its O are matched to the perfect film's by the least movement, which also names any vacant site, and a distance from the defect is from the nearest of that site and its H. r²SCAN and LAK are meta-GGAs, and HSE06 is a screened hybrid. A shift is a core electron's binding energy, as XPS sees it, less its element's mean in the perfect cell. An initial-state shift has no hole, and is that of the depth of r²SCAN's 1s level, for the metals too. A shift with the hole comes from the cost in total energy of taking an electron from one atom's O 1s, In 3d, Ga 2p or Zn 2p shell and out of the cell, while the valence electrons relax, without spin, and the atoms and the other core electrons are held. That cost less the 1s level's depth is set against its mean over eight O, or two atoms of that metal, drawn at random from the perfect cell, and the difference is added to the initial-state shift. A defect's cell is aligned with the perfect one on the levels of the half of the atoms that lie furthest from the defect. The atoms described are any hydroxyl's O, the nearest metal to any H on metal and, where electrons are trapped, the nearby metal or pair of metals whose spheres gain most s electrons in r²SCAN. Beside an H, those must also match the metals that hold the electrons in our DFT code. If that leaves no O or no metal, the most changed one is added, which is that within 4 Å whose 1s level the defect moves most, up or down. In, Ga and Zn count as bonded to O within 2.65, 2.35 and 2.5 Å, and to H within 2.45, 2.2 and 2.25, and H to O within 1.3. An initial-state shift can have the wrong sign beside a defect: in our first 450 or so defects, r²SCAN's hole added 0.4 to 1.0 eV at a hydroxyl, and took 0.3 to 1.0 eV from a metal with trapped electrons, 0.2 ± 0.1 from a hydride's metal and 0.1 ± 0.2 from an O beside a vacancy. Beside a charged defect that was alone, with no free carriers, the shifts would be roughly 0.2 eV higher for each positive charge and lower for each negative one, which can be 100% of them, and that isn't added. The few drawn atoms leave the zero of the shifts with a hole unsure by about 0.04 eV, or 8% of a shift of 0.5 eV. In five defects' cells, a cutoff of 600 eV or four k-points moved r²SCAN's shifts by at most 0.01 eV, or 2% of their mean size. Between gases, such shifts were within about 5% of those of PySCF with all electrons, though each metal had only two or three gases. No larger cell was tried, and no second code has repeated a film. Against hydroxyls' measured O 1s shifts in eight crystalline hydroxides and oxyhydroxides, r²SCAN's were 14% (0.16 eV) off on average, mostly too small, which passes our bar of 25%. LAK's and HSE06's were 12% off. In amorphous InGaZnO₄, ZnGa₂O₄ and ZnAl₂O₄, seven separations of O 1s from a metal's line, less the same in that metal's own oxide, were 92% (0.23 eV) off in r²SCAN, which misses that bar, though the sources themselves scatter by 0.1 to 0.3 eV. The shifts of metal–metal bonds in GaSe and InSe had the right sign and were 33% too small, but are too few for a test. No shift at a vacancy or a hydride was checked. Sites with no such form, which can be most of them, give no value. Two sites that lead to one form count once, and a quantity is over those that have it in all its methods. The methods share their atoms, so they can agree on a difference that is only the sample's scatter."], "members": [{"member": "In:Ga:Zn = 1:0:2, cooled at 10 K/ps", "note": "Over 21 values, with a standard error of about 0.06. In 8, the form is shallow in r²SCAN, and may ionise in a larger cell. In 5, the form leaves a lasting rearrangement of the film. In 2, the form relaxes to another structure in HSE06. In 1, the form lies over another that a wider search found at its site.", "r²SCAN": -0.2, "LAK": -0.22, "HSE06": -0.25}, {"member": "In:Ga:Zn = 1:1:4, cooled at 10 K/ps", "note": "Over 8 values, with a standard error of about 0.11. In 3, the form is shallow in r²SCAN, and may ionise in a larger cell.", "r²SCAN": -0.39, "LAK": -0.41, "HSE06": -0.46}], "agreement": {"margin": 0.16, "all methods": {"on_each_member's_sign": {"agree": 2, "disagree": 0}, "on_each_pair's_order": {"agree": 1, "disagree": 0}}, "LAK against r²SCAN": {"on_each_member's_sign": {"agree": 2, "disagree": 0}, "on_each_pair's_order": {"agree": 1, "disagree": 0}, "mean_difference": -0.02, "mean_absolute_difference_as_percent_of_the_mean_size": 6.8, "mean_absolute_difference_in_changes_between_members_as_percent_of_their_mean_size": 0.0}, "HSE06 against r²SCAN": {"on_each_member's_sign": {"agree": 2, "disagree": 0}, "on_each_pair's_order": {"agree": 1, "disagree": 0}, "mean_difference": -0.06, "mean_absolute_difference_as_percent_of_the_mean_size": 20.3, "mean_absolute_difference_in_changes_between_members_as_percent_of_their_mean_size": 10.5}}}, {"quantity": "the mean over a film of the In 3d shift of the most changed metal within 4 Å at charge +2, with the hole, in eV", "methods_and_checks": ["Plane-wave PAW DFT in VASP 6.6.1, with the potentials In_d, Ga_d_GW, Zn, O and H, at 450 eV, in a periodic amorphous cell of about 72 metal atoms, made self-consistent at the one k-point (¼, ¼, ¼). Each run begins with a rough one in PBEsol, which in a charged cell gives a BRMIX warning, as it starts from neutral atoms. Every run is a single point at a structure that r²SCAN relaxed in our DFT code, in a cell that a learned potential had quenched. A defect's structure is a minimum from a search about one site. It needn't be the lowest there, nor its charge the stable one. The cell has one defect for about 100 O, and a uniform background cancels any charge. Its O are matched to the perfect film's by the least movement, which also names any vacant site, and a distance from the defect is from the nearest of that site and its H. r²SCAN and LAK are meta-GGAs, and HSE06 is a screened hybrid. A shift is a core electron's binding energy, as XPS sees it, less its element's mean in the perfect cell. An initial-state shift has no hole, and is that of the depth of r²SCAN's 1s level, for the metals too. A shift with the hole comes from the cost in total energy of taking an electron from one atom's O 1s, In 3d, Ga 2p or Zn 2p shell and out of the cell, while the valence electrons relax, without spin, and the atoms and the other core electrons are held. That cost less the 1s level's depth is set against its mean over eight O, or two atoms of that metal, drawn at random from the perfect cell, and the difference is added to the initial-state shift. A defect's cell is aligned with the perfect one on the levels of the half of the atoms that lie furthest from the defect. The atoms described are any hydroxyl's O, the nearest metal to any H on metal and, where electrons are trapped, the nearby metal or pair of metals whose spheres gain most s electrons in r²SCAN. Beside an H, those must also match the metals that hold the electrons in our DFT code. If that leaves no O or no metal, the most changed one is added, which is that within 4 Å whose 1s level the defect moves most, up or down. In, Ga and Zn count as bonded to O within 2.65, 2.35 and 2.5 Å, and to H within 2.45, 2.2 and 2.25, and H to O within 1.3. An initial-state shift can have the wrong sign beside a defect: in our first 450 or so defects, r²SCAN's hole added 0.4 to 1.0 eV at a hydroxyl, and took 0.3 to 1.0 eV from a metal with trapped electrons, 0.2 ± 0.1 from a hydride's metal and 0.1 ± 0.2 from an O beside a vacancy. Beside a charged defect that was alone, with no free carriers, the shifts would be roughly 0.2 eV higher for each positive charge and lower for each negative one, which can be 100% of them, and that isn't added. The few drawn atoms leave the zero of the shifts with a hole unsure by about 0.04 eV, or 8% of a shift of 0.5 eV. In five defects' cells, a cutoff of 600 eV or four k-points moved r²SCAN's shifts by at most 0.01 eV, or 2% of their mean size. Between gases, such shifts were within about 5% of those of PySCF with all electrons, though each metal had only two or three gases. No larger cell was tried, and no second code has repeated a film. Against hydroxyls' measured O 1s shifts in eight crystalline hydroxides and oxyhydroxides, r²SCAN's were 14% (0.16 eV) off on average, mostly too small, which passes our bar of 25%. LAK's and HSE06's were 12% off. In amorphous InGaZnO₄, ZnGa₂O₄ and ZnAl₂O₄, seven separations of O 1s from a metal's line, less the same in that metal's own oxide, were 92% (0.23 eV) off in r²SCAN, which misses that bar, though the sources themselves scatter by 0.1 to 0.3 eV. The shifts of metal–metal bonds in GaSe and InSe had the right sign and were 33% too small, but are too few for a test. No shift at a vacancy or a hydride was checked. Sites with no such form, which can be most of them, give no value. Two sites that lead to one form count once, and a quantity is over those that have it in all its methods. The methods share their atoms, so they can agree on a difference that is only the sample's scatter."], "members": [{"member": "In:Ga:Zn = 1:0:2, cooled at 10 K/ps", "note": "Over 9 values, with a standard error of about 0.07. In 3, the form leaves a lasting rearrangement of the film. In 1, the form relaxes to another structure in HSE06. In 1, the form lies over another that a wider search found at its site.", "r²SCAN": 0.3, "LAK": 0.3, "HSE06": 0.34}, {"member": "In:Ga:Zn = 1:1:4, cooled at 10 K/ps", "note": "Over 6 values, with a standard error of about 0.06. In 2, the form leaves a lasting rearrangement of the film.", "r²SCAN": 0.43, "LAK": 0.44, "HSE06": 0.5}], "agreement": {"margin": 0.09, "all methods": {"on_each_member's_sign": {"agree": 2, "disagree": 0}, "on_each_pair's_order": {"agree": 1, "disagree": 0}}, "LAK against r²SCAN": {"on_each_member's_sign": {"agree": 2, "disagree": 0}, "on_each_pair's_order": {"agree": 1, "disagree": 0}, "mean_difference": 0.005, "mean_absolute_difference_as_percent_of_the_mean_size": 1.4, "mean_absolute_difference_in_changes_between_members_as_percent_of_their_mean_size": 7.7}, "HSE06 against r²SCAN": {"on_each_member's_sign": {"agree": 2, "disagree": 0}, "on_each_pair's_order": {"agree": 1, "disagree": 0}, "mean_difference": 0.055, "mean_absolute_difference_as_percent_of_the_mean_size": 15.1, "mean_absolute_difference_in_changes_between_members_as_percent_of_their_mean_size": 23.1}}}, {"quantity": "the mean over a film of the O 1s shift of the most changed O within 4 Å at charge +2, with the hole, in eV", "methods_and_checks": ["Plane-wave PAW DFT in VASP 6.6.1, with the potentials In_d, Ga_d_GW, Zn, O and H, at 450 eV, in a periodic amorphous cell of about 72 metal atoms, made self-consistent at the one k-point (¼, ¼, ¼). Each run begins with a rough one in PBEsol, which in a charged cell gives a BRMIX warning, as it starts from neutral atoms. Every run is a single point at a structure that r²SCAN relaxed in our DFT code, in a cell that a learned potential had quenched. A defect's structure is a minimum from a search about one site. It needn't be the lowest there, nor its charge the stable one. The cell has one defect for about 100 O, and a uniform background cancels any charge. Its O are matched to the perfect film's by the least movement, which also names any vacant site, and a distance from the defect is from the nearest of that site and its H. r²SCAN and LAK are meta-GGAs, and HSE06 is a screened hybrid. A shift is a core electron's binding energy, as XPS sees it, less its element's mean in the perfect cell. An initial-state shift has no hole, and is that of the depth of r²SCAN's 1s level, for the metals too. A shift with the hole comes from the cost in total energy of taking an electron from one atom's O 1s, In 3d, Ga 2p or Zn 2p shell and out of the cell, while the valence electrons relax, without spin, and the atoms and the other core electrons are held. That cost less the 1s level's depth is set against its mean over eight O, or two atoms of that metal, drawn at random from the perfect cell, and the difference is added to the initial-state shift. A defect's cell is aligned with the perfect one on the levels of the half of the atoms that lie furthest from the defect. The atoms described are any hydroxyl's O, the nearest metal to any H on metal and, where electrons are trapped, the nearby metal or pair of metals whose spheres gain most s electrons in r²SCAN. Beside an H, those must also match the metals that hold the electrons in our DFT code. If that leaves no O or no metal, the most changed one is added, which is that within 4 Å whose 1s level the defect moves most, up or down. In, Ga and Zn count as bonded to O within 2.65, 2.35 and 2.5 Å, and to H within 2.45, 2.2 and 2.25, and H to O within 1.3. An initial-state shift can have the wrong sign beside a defect: in our first 450 or so defects, r²SCAN's hole added 0.4 to 1.0 eV at a hydroxyl, and took 0.3 to 1.0 eV from a metal with trapped electrons, 0.2 ± 0.1 from a hydride's metal and 0.1 ± 0.2 from an O beside a vacancy. Beside a charged defect that was alone, with no free carriers, the shifts would be roughly 0.2 eV higher for each positive charge and lower for each negative one, which can be 100% of them, and that isn't added. The few drawn atoms leave the zero of the shifts with a hole unsure by about 0.04 eV, or 8% of a shift of 0.5 eV. In five defects' cells, a cutoff of 600 eV or four k-points moved r²SCAN's shifts by at most 0.01 eV, or 2% of their mean size. Between gases, such shifts were within about 5% of those of PySCF with all electrons, though each metal had only two or three gases. No larger cell was tried, and no second code has repeated a film. Against hydroxyls' measured O 1s shifts in eight crystalline hydroxides and oxyhydroxides, r²SCAN's were 14% (0.16 eV) off on average, mostly too small, which passes our bar of 25%. LAK's and HSE06's were 12% off. In amorphous InGaZnO₄, ZnGa₂O₄ and ZnAl₂O₄, seven separations of O 1s from a metal's line, less the same in that metal's own oxide, were 92% (0.23 eV) off in r²SCAN, which misses that bar, though the sources themselves scatter by 0.1 to 0.3 eV. The shifts of metal–metal bonds in GaSe and InSe had the right sign and were 33% too small, but are too few for a test. No shift at a vacancy or a hydride was checked. Sites with no such form, which can be most of them, give no value. Two sites that lead to one form count once, and a quantity is over those that have it in all its methods. The methods share their atoms, so they can agree on a difference that is only the sample's scatter."], "members": [{"member": "In:Ga:Zn = 1:0:2, cooled at 10 K/ps", "note": "Over 31 values, with a standard error of about 0.06. In 13, the form leaves a lasting rearrangement of the film. In 1, the form relaxes to another structure in HSE06. In 5, the form lies over another that a wider search found at its site.", "r²SCAN": 0.31, "LAK": 0.32, "HSE06": 0.33}, {"member": "In:Ga:Zn = 1:1:4, cooled at 10 K/ps", "note": "Over 24 values, with a standard error of about 0.09. In 6, the form leaves a lasting rearrangement of the film. In 2, the form lies over another that a wider search found at its site.", "r²SCAN": 0.38, "LAK": 0.4, "HSE06": 0.41}, {"member": "In:Ga:Zn = 0:1:2, cooled at 30 K/ps", "note": "Over 31 values, with a standard error of about 0.10. In 6, the form lies over another that a wider search found at its site. In 18, the form leaves a lasting rearrangement of the film.", "r²SCAN": 0.33, "LAK": 0.34, "HSE06": 0.35}], "agreement": {"margin": 0.14, "all methods": {"on_each_member's_sign": {"agree": 3, "disagree": 0}, "on_each_pair's_order": {"agree": 0, "disagree": 0, "too_close_to_tell": 3}}, "LAK against r²SCAN": {"on_each_member's_sign": {"agree": 3, "disagree": 0}, "on_each_pair's_order": {"agree": 0, "disagree": 0, "too_close_to_tell": 3}, "mean_difference": 0.0133, "mean_absolute_difference_as_percent_of_the_mean_size": 3.9, "mean_absolute_difference_in_changes_between_members_as_percent_of_their_mean_size": null}, "HSE06 against r²SCAN": {"on_each_member's_sign": {"agree": 3, "disagree": 0}, "on_each_pair's_order": {"agree": 0, "disagree": 0, "too_close_to_tell": 3}, "mean_difference": 0.0233, "mean_absolute_difference_as_percent_of_the_mean_size": 6.9, "mean_absolute_difference_in_changes_between_members_as_percent_of_their_mean_size": null}}}, {"quantity": "the mean over a film of the O 1s shift of the most changed O within 4 Å at charge 0, with the hole, in eV", "methods_and_checks": ["Plane-wave PAW DFT in VASP 6.6.1, with the potentials In_d, Ga_d_GW, Zn, O and H, at 450 eV, in a periodic amorphous cell of about 72 metal atoms, made self-consistent at the one k-point (¼, ¼, ¼). Each run begins with a rough one in PBEsol, which in a charged cell gives a BRMIX warning, as it starts from neutral atoms. Every run is a single point at a structure that r²SCAN relaxed in our DFT code, in a cell that a learned potential had quenched. A defect's structure is a minimum from a search about one site. It needn't be the lowest there, nor its charge the stable one. The cell has one defect for about 100 O, and a uniform background cancels any charge. Its O are matched to the perfect film's by the least movement, which also names any vacant site, and a distance from the defect is from the nearest of that site and its H. r²SCAN and LAK are meta-GGAs, and HSE06 is a screened hybrid. A shift is a core electron's binding energy, as XPS sees it, less its element's mean in the perfect cell. An initial-state shift has no hole, and is that of the depth of r²SCAN's 1s level, for the metals too. A shift with the hole comes from the cost in total energy of taking an electron from one atom's O 1s, In 3d, Ga 2p or Zn 2p shell and out of the cell, while the valence electrons relax, without spin, and the atoms and the other core electrons are held. That cost less the 1s level's depth is set against its mean over eight O, or two atoms of that metal, drawn at random from the perfect cell, and the difference is added to the initial-state shift. A defect's cell is aligned with the perfect one on the levels of the half of the atoms that lie furthest from the defect. The atoms described are any hydroxyl's O, the nearest metal to any H on metal and, where electrons are trapped, the nearby metal or pair of metals whose spheres gain most s electrons in r²SCAN. Beside an H, those must also match the metals that hold the electrons in our DFT code. If that leaves no O or no metal, the most changed one is added, which is that within 4 Å whose 1s level the defect moves most, up or down. In, Ga and Zn count as bonded to O within 2.65, 2.35 and 2.5 Å, and to H within 2.45, 2.2 and 2.25, and H to O within 1.3. An initial-state shift can have the wrong sign beside a defect: in our first 450 or so defects, r²SCAN's hole added 0.4 to 1.0 eV at a hydroxyl, and took 0.3 to 1.0 eV from a metal with trapped electrons, 0.2 ± 0.1 from a hydride's metal and 0.1 ± 0.2 from an O beside a vacancy. Beside a charged defect that was alone, with no free carriers, the shifts would be roughly 0.2 eV higher for each positive charge and lower for each negative one, which can be 100% of them, and that isn't added. The few drawn atoms leave the zero of the shifts with a hole unsure by about 0.04 eV, or 8% of a shift of 0.5 eV. In five defects' cells, a cutoff of 600 eV or four k-points moved r²SCAN's shifts by at most 0.01 eV, or 2% of their mean size. Between gases, such shifts were within about 5% of those of PySCF with all electrons, though each metal had only two or three gases. No larger cell was tried, and no second code has repeated a film. Against hydroxyls' measured O 1s shifts in eight crystalline hydroxides and oxyhydroxides, r²SCAN's were 14% (0.16 eV) off on average, mostly too small, which passes our bar of 25%. LAK's and HSE06's were 12% off. In amorphous InGaZnO₄, ZnGa₂O₄ and ZnAl₂O₄, seven separations of O 1s from a metal's line, less the same in that metal's own oxide, were 92% (0.23 eV) off in r²SCAN, which misses that bar, though the sources themselves scatter by 0.1 to 0.3 eV. The shifts of metal–metal bonds in GaSe and InSe had the right sign and were 33% too small, but are too few for a test. No shift at a vacancy or a hydride was checked. Sites with no such form, which can be most of them, give no value. Two sites that lead to one form count once, and a quantity is over those that have it in all its methods. The methods share their atoms, so they can agree on a difference that is only the sample's scatter."], "members": [{"member": "In:Ga:Zn = 1:0:2, cooled at 10 K/ps", "note": "Over 26 values, with a standard error of about 0.06. In 8, the form is shallow in r²SCAN, and may ionise in a larger cell. In 5, the form leaves a lasting rearrangement of the film. In 2, the form relaxes to another structure in HSE06. In 1, the form lies over another that a wider search found at its site.", "r²SCAN": -0.05, "LAK": -0.07, "HSE06": -0.08}, {"member": "In:Ga:Zn = 1:1:4, cooled at 10 K/ps", "note": "Over 25 values, with a standard error of about 0.07. In 2, the form is shallow in r²SCAN, and may ionise in a larger cell. In 1, the form lies over another that a wider search found at its site. In 2, the form leaves a lasting rearrangement of the film.", "r²SCAN": 0.01, "LAK": 0.0, "HSE06": 0.01}, {"member": "In:Ga:Zn = 0:1:2, cooled at 30 K/ps", "note": "Over 28 values, with a standard error of about 0.11. In 7, the form leaves a lasting rearrangement of the film.", "r²SCAN": -0.22, "LAK": -0.23, "HSE06": -0.24}], "agreement": {"margin": 0.15, "all methods": {"on_each_member's_sign": {"agree": 1, "disagree": 0, "too_close_to_tell": 2}, "on_each_pair's_order": {"agree": 2, "disagree": 0, "too_close_to_tell": 1}}, "LAK against r²SCAN": {"on_each_member's_sign": {"agree": 1, "disagree": 0, "too_close_to_tell": 2}, "on_each_pair's_order": {"agree": 2, "disagree": 0, "too_close_to_tell": 1}, "mean_difference": -0.0133, "mean_absolute_difference_as_percent_of_the_mean_size": null, "mean_absolute_difference_in_changes_between_members_as_percent_of_their_mean_size": 4.3}, "HSE06 against r²SCAN": {"on_each_member's_sign": {"agree": 1, "disagree": 0, "too_close_to_tell": 2}, "on_each_pair's_order": {"agree": 2, "disagree": 0, "too_close_to_tell": 1}, "mean_difference": -0.0167, "mean_absolute_difference_as_percent_of_the_mean_size": null, "mean_absolute_difference_in_changes_between_members_as_percent_of_their_mean_size": 13.0}}}, {"quantity": "the mean over a film of the Zn 2p shift of a metal with a share of the trapped electrons at charge 0, with the hole, in eV", "methods_and_checks": ["Plane-wave PAW DFT in VASP 6.6.1, with the potentials In_d, Ga_d_GW, Zn, O and H, at 450 eV, in a periodic amorphous cell of about 72 metal atoms, made self-consistent at the one k-point (¼, ¼, ¼). Each run begins with a rough one in PBEsol, which in a charged cell gives a BRMIX warning, as it starts from neutral atoms. Every run is a single point at a structure that r²SCAN relaxed in our DFT code, in a cell that a learned potential had quenched. A defect's structure is a minimum from a search about one site. It needn't be the lowest there, nor its charge the stable one. The cell has one defect for about 100 O, and a uniform background cancels any charge. Its O are matched to the perfect film's by the least movement, which also names any vacant site, and a distance from the defect is from the nearest of that site and its H. r²SCAN and LAK are meta-GGAs, and HSE06 is a screened hybrid. A shift is a core electron's binding energy, as XPS sees it, less its element's mean in the perfect cell. An initial-state shift has no hole, and is that of the depth of r²SCAN's 1s level, for the metals too. A shift with the hole comes from the cost in total energy of taking an electron from one atom's O 1s, In 3d, Ga 2p or Zn 2p shell and out of the cell, while the valence electrons relax, without spin, and the atoms and the other core electrons are held. That cost less the 1s level's depth is set against its mean over eight O, or two atoms of that metal, drawn at random from the perfect cell, and the difference is added to the initial-state shift. A defect's cell is aligned with the perfect one on the levels of the half of the atoms that lie furthest from the defect. The atoms described are any hydroxyl's O, the nearest metal to any H on metal and, where electrons are trapped, the nearby metal or pair of metals whose spheres gain most s electrons in r²SCAN. Beside an H, those must also match the metals that hold the electrons in our DFT code. If that leaves no O or no metal, the most changed one is added, which is that within 4 Å whose 1s level the defect moves most, up or down. In, Ga and Zn count as bonded to O within 2.65, 2.35 and 2.5 Å, and to H within 2.45, 2.2 and 2.25, and H to O within 1.3. An initial-state shift can have the wrong sign beside a defect: in our first 450 or so defects, r²SCAN's hole added 0.4 to 1.0 eV at a hydroxyl, and took 0.3 to 1.0 eV from a metal with trapped electrons, 0.2 ± 0.1 from a hydride's metal and 0.1 ± 0.2 from an O beside a vacancy. Beside a charged defect that was alone, with no free carriers, the shifts would be roughly 0.2 eV higher for each positive charge and lower for each negative one, which can be 100% of them, and that isn't added. The few drawn atoms leave the zero of the shifts with a hole unsure by about 0.04 eV, or 8% of a shift of 0.5 eV. In five defects' cells, a cutoff of 600 eV or four k-points moved r²SCAN's shifts by at most 0.01 eV, or 2% of their mean size. Between gases, such shifts were within about 5% of those of PySCF with all electrons, though each metal had only two or three gases. No larger cell was tried, and no second code has repeated a film. Against hydroxyls' measured O 1s shifts in eight crystalline hydroxides and oxyhydroxides, r²SCAN's were 14% (0.16 eV) off on average, mostly too small, which passes our bar of 25%. LAK's and HSE06's were 12% off. In amorphous InGaZnO₄, ZnGa₂O₄ and ZnAl₂O₄, seven separations of O 1s from a metal's line, less the same in that metal's own oxide, were 92% (0.23 eV) off in r²SCAN, which misses that bar, though the sources themselves scatter by 0.1 to 0.3 eV. The shifts of metal–metal bonds in GaSe and InSe had the right sign and were 33% too small, but are too few for a test. No shift at a vacancy or a hydride was checked. Sites with no such form, which can be most of them, give no value. Two sites that lead to one form count once, and a quantity is over those that have it in all its methods. The methods share their atoms, so they can agree on a difference that is only the sample's scatter."], "members": [{"member": "In:Ga:Zn = 1:0:2, cooled at 10 K/ps", "note": "Over 20 values, with a standard error of about 0.05. In 7, the form is shallow in r²SCAN, and may ionise in a larger cell. In 1, the form relaxes to another structure in HSE06. In 3, the form leaves a lasting rearrangement of the film.", "r²SCAN": 0.08, "LAK": 0.01, "HSE06": 0.02}, {"member": "In:Ga:Zn = 1:1:4, cooled at 10 K/ps", "note": "Over 21 values, with a standard error of about 0.06. In 2, the form lies over another that a wider search found at its site.", "r²SCAN": 0.16, "LAK": 0.12, "HSE06": 0.11}, {"member": "In:Ga:Zn = 0:1:2, cooled at 30 K/ps", "note": "Over 24 values, with a standard error of about 0.05. In 6, the form leaves a lasting rearrangement of the film.", "r²SCAN": 0.02, "LAK": 0.0, "HSE06": -0.04}], "agreement": {"margin": 0.09, "all methods": {"on_each_member's_sign": {"agree": 1, "disagree": 0, "too_close_to_tell": 2}, "on_each_pair's_order": {"agree": 1, "disagree": 0, "too_close_to_tell": 2}}, "LAK against r²SCAN": {"on_each_member's_sign": {"agree": 1, "disagree": 0, "too_close_to_tell": 2}, "on_each_pair's_order": {"agree": 1, "disagree": 0, "too_close_to_tell": 2}, "mean_difference": -0.0433, "mean_absolute_difference_as_percent_of_the_mean_size": null, "mean_absolute_difference_in_changes_between_members_as_percent_of_their_mean_size": 35.7}, "HSE06 against r²SCAN": {"on_each_member's_sign": {"agree": 1, "disagree": 0, "too_close_to_tell": 2}, "on_each_pair's_order": {"agree": 1, "disagree": 0, "too_close_to_tell": 2}, "mean_difference": -0.0567, "mean_absolute_difference_as_percent_of_the_mean_size": null, "mean_absolute_difference_in_changes_between_members_as_percent_of_their_mean_size": 7.1}}}, {"quantity": "the mean over a film of the Zn 2p shift of the most changed metal within 4 Å at charge +2, with the hole, in eV", "methods_and_checks": ["Plane-wave PAW DFT in VASP 6.6.1, with the potentials In_d, Ga_d_GW, Zn, O and H, at 450 eV, in a periodic amorphous cell of about 72 metal atoms, made self-consistent at the one k-point (¼, ¼, ¼). Each run begins with a rough one in PBEsol, which in a charged cell gives a BRMIX warning, as it starts from neutral atoms. Every run is a single point at a structure that r²SCAN relaxed in our DFT code, in a cell that a learned potential had quenched. A defect's structure is a minimum from a search about one site. It needn't be the lowest there, nor its charge the stable one. The cell has one defect for about 100 O, and a uniform background cancels any charge. Its O are matched to the perfect film's by the least movement, which also names any vacant site, and a distance from the defect is from the nearest of that site and its H. r²SCAN and LAK are meta-GGAs, and HSE06 is a screened hybrid. A shift is a core electron's binding energy, as XPS sees it, less its element's mean in the perfect cell. An initial-state shift has no hole, and is that of the depth of r²SCAN's 1s level, for the metals too. A shift with the hole comes from the cost in total energy of taking an electron from one atom's O 1s, In 3d, Ga 2p or Zn 2p shell and out of the cell, while the valence electrons relax, without spin, and the atoms and the other core electrons are held. That cost less the 1s level's depth is set against its mean over eight O, or two atoms of that metal, drawn at random from the perfect cell, and the difference is added to the initial-state shift. A defect's cell is aligned with the perfect one on the levels of the half of the atoms that lie furthest from the defect. The atoms described are any hydroxyl's O, the nearest metal to any H on metal and, where electrons are trapped, the nearby metal or pair of metals whose spheres gain most s electrons in r²SCAN. Beside an H, those must also match the metals that hold the electrons in our DFT code. If that leaves no O or no metal, the most changed one is added, which is that within 4 Å whose 1s level the defect moves most, up or down. In, Ga and Zn count as bonded to O within 2.65, 2.35 and 2.5 Å, and to H within 2.45, 2.2 and 2.25, and H to O within 1.3. An initial-state shift can have the wrong sign beside a defect: in our first 450 or so defects, r²SCAN's hole added 0.4 to 1.0 eV at a hydroxyl, and took 0.3 to 1.0 eV from a metal with trapped electrons, 0.2 ± 0.1 from a hydride's metal and 0.1 ± 0.2 from an O beside a vacancy. Beside a charged defect that was alone, with no free carriers, the shifts would be roughly 0.2 eV higher for each positive charge and lower for each negative one, which can be 100% of them, and that isn't added. The few drawn atoms leave the zero of the shifts with a hole unsure by about 0.04 eV, or 8% of a shift of 0.5 eV. In five defects' cells, a cutoff of 600 eV or four k-points moved r²SCAN's shifts by at most 0.01 eV, or 2% of their mean size. Between gases, such shifts were within about 5% of those of PySCF with all electrons, though each metal had only two or three gases. No larger cell was tried, and no second code has repeated a film. Against hydroxyls' measured O 1s shifts in eight crystalline hydroxides and oxyhydroxides, r²SCAN's were 14% (0.16 eV) off on average, mostly too small, which passes our bar of 25%. LAK's and HSE06's were 12% off. In amorphous InGaZnO₄, ZnGa₂O₄ and ZnAl₂O₄, seven separations of O 1s from a metal's line, less the same in that metal's own oxide, were 92% (0.23 eV) off in r²SCAN, which misses that bar, though the sources themselves scatter by 0.1 to 0.3 eV. The shifts of metal–metal bonds in GaSe and InSe had the right sign and were 33% too small, but are too few for a test. No shift at a vacancy or a hydride was checked. Sites with no such form, which can be most of them, give no value. Two sites that lead to one form count once, and a quantity is over those that have it in all its methods. The methods share their atoms, so they can agree on a difference that is only the sample's scatter."], "members": [{"member": "In:Ga:Zn = 1:0:2, cooled at 10 K/ps", "note": "Over 22 values, with a standard error of about 0.08. In 10, the form leaves a lasting rearrangement of the film. In 4, the form lies over another that a wider search found at its site.", "r²SCAN": 0.67, "LAK": 0.68, "HSE06": 0.72}, {"member": "In:Ga:Zn = 1:1:4, cooled at 10 K/ps", "note": "Over 17 values, with a standard error of about 0.07. In 3, the form leaves a lasting rearrangement of the film. In 2, the form lies over another that a wider search found at its site.", "r²SCAN": 0.71, "LAK": 0.71, "HSE06": 0.76}, {"member": "In:Ga:Zn = 0:1:2, cooled at 30 K/ps", "note": "Over 25 values, with a standard error of about 0.09. In 3, the form lies over another that a wider search found at its site. In 15, the form leaves a lasting rearrangement of the film.", "r²SCAN": 0.51, "LAK": 0.51, "HSE06": 0.54}], "agreement": {"margin": 0.13, "all methods": {"on_each_member's_sign": {"agree": 3, "disagree": 0}, "on_each_pair's_order": {"agree": 2, "disagree": 0, "too_close_to_tell": 1}}, "LAK against r²SCAN": {"on_each_member's_sign": {"agree": 3, "disagree": 0}, "on_each_pair's_order": {"agree": 2, "disagree": 0, "too_close_to_tell": 1}, "mean_difference": 0.00333, "mean_absolute_difference_as_percent_of_the_mean_size": 0.5, "mean_absolute_difference_in_changes_between_members_as_percent_of_their_mean_size": 5.0}, "HSE06 against r²SCAN": {"on_each_member's_sign": {"agree": 3, "disagree": 0}, "on_each_pair's_order": {"agree": 2, "disagree": 0, "too_close_to_tell": 1}, "mean_difference": 0.0433, "mean_absolute_difference_as_percent_of_the_mean_size": 6.9, "mean_absolute_difference_in_changes_between_members_as_percent_of_their_mean_size": 10.0}}}, {"quantity": "the mean over a film of the change from the perfect film in the mean initial-state shift of the O within 4 Å of the defect at charge +2, in eV", "methods_and_checks": ["Plane-wave PAW DFT in VASP 6.6.1, with the potentials In_d, Ga_d_GW, Zn, O and H, at 450 eV, in a periodic amorphous cell of about 72 metal atoms, made self-consistent at the one k-point (¼, ¼, ¼). Each run begins with a rough one in PBEsol, which in a charged cell gives a BRMIX warning, as it starts from neutral atoms. Every run is a single point at a structure that r²SCAN relaxed in our DFT code, in a cell that a learned potential had quenched. A defect's structure is a minimum from a search about one site. It needn't be the lowest there, nor its charge the stable one. The cell has one defect for about 100 O, and a uniform background cancels any charge. Its O are matched to the perfect film's by the least movement, which also names any vacant site, and a distance from the defect is from the nearest of that site and its H. r²SCAN and LAK are meta-GGAs, and HSE06 is a screened hybrid. A shift is a core electron's binding energy, as XPS sees it, less its element's mean in the perfect cell. An initial-state shift has no hole, and is that of the depth of r²SCAN's 1s level, for the metals too. A shift with the hole comes from the cost in total energy of taking an electron from one atom's O 1s, In 3d, Ga 2p or Zn 2p shell and out of the cell, while the valence electrons relax, without spin, and the atoms and the other core electrons are held. That cost less the 1s level's depth is set against its mean over eight O, or two atoms of that metal, drawn at random from the perfect cell, and the difference is added to the initial-state shift. A defect's cell is aligned with the perfect one on the levels of the half of the atoms that lie furthest from the defect. The atoms described are any hydroxyl's O, the nearest metal to any H on metal and, where electrons are trapped, the nearby metal or pair of metals whose spheres gain most s electrons in r²SCAN. Beside an H, those must also match the metals that hold the electrons in our DFT code. If that leaves no O or no metal, the most changed one is added, which is that within 4 Å whose 1s level the defect moves most, up or down. In, Ga and Zn count as bonded to O within 2.65, 2.35 and 2.5 Å, and to H within 2.45, 2.2 and 2.25, and H to O within 1.3. An initial-state shift can have the wrong sign beside a defect: in our first 450 or so defects, r²SCAN's hole added 0.4 to 1.0 eV at a hydroxyl, and took 0.3 to 1.0 eV from a metal with trapped electrons, 0.2 ± 0.1 from a hydride's metal and 0.1 ± 0.2 from an O beside a vacancy. Beside a charged defect that was alone, with no free carriers, the shifts would be roughly 0.2 eV higher for each positive charge and lower for each negative one, which can be 100% of them, and that isn't added. The few drawn atoms leave the zero of the shifts with a hole unsure by about 0.04 eV, or 8% of a shift of 0.5 eV. In five defects' cells, a cutoff of 600 eV or four k-points moved r²SCAN's shifts by at most 0.01 eV, or 2% of their mean size. Between gases, such shifts were within about 5% of those of PySCF with all electrons, though each metal had only two or three gases. No larger cell was tried, and no second code has repeated a film. Against hydroxyls' measured O 1s shifts in eight crystalline hydroxides and oxyhydroxides, r²SCAN's were 14% (0.16 eV) off on average, mostly too small, which passes our bar of 25%. LAK's and HSE06's were 12% off. In amorphous InGaZnO₄, ZnGa₂O₄ and ZnAl₂O₄, seven separations of O 1s from a metal's line, less the same in that metal's own oxide, were 92% (0.23 eV) off in r²SCAN, which misses that bar, though the sources themselves scatter by 0.1 to 0.3 eV. The shifts of metal–metal bonds in GaSe and InSe had the right sign and were 33% too small, but are too few for a test. No shift at a vacancy or a hydride was checked. Sites with no such form, which can be most of them, give no value. Two sites that lead to one form count once, and a quantity is over those that have it in all its methods. The methods share their atoms, so they can agree on a difference that is only the sample's scatter."], "members": [{"member": "In:Ga:Zn = 1:0:2, cooled at 10 K/ps", "note": "Over 31 values, with a standard error of about 0.02. In 13, the form leaves a lasting rearrangement of the film. In 1, the form relaxes to another structure in HSE06. In 5, the form lies over another that a wider search found at its site.", "r²SCAN": 0.18}, {"member": "In:Ga:Zn = 1:1:4, cooled at 10 K/ps", "note": "Over 24 values, with a standard error of about 0.03. In 6, the form leaves a lasting rearrangement of the film. In 2, the form lies over another that a wider search found at its site.", "r²SCAN": 0.19}, {"member": "In:Ga:Zn = 0:1:2, cooled at 30 K/ps", "note": "Over 31 values, with a standard error of about 0.03. In 6, the form lies over another that a wider search found at its site. In 18, the form leaves a lasting rearrangement of the film.", "r²SCAN": 0.15}]}, {"quantity": "the mean over a film of the change from the perfect film in the mean initial-state shift of the O within 4 Å of the defect at charge 0, in eV", "methods_and_checks": ["Plane-wave PAW DFT in VASP 6.6.1, with the potentials In_d, Ga_d_GW, Zn, O and H, at 450 eV, in a periodic amorphous cell of about 72 metal atoms, made self-consistent at the one k-point (¼, ¼, ¼). Each run begins with a rough one in PBEsol, which in a charged cell gives a BRMIX warning, as it starts from neutral atoms. Every run is a single point at a structure that r²SCAN relaxed in our DFT code, in a cell that a learned potential had quenched. A defect's structure is a minimum from a search about one site. It needn't be the lowest there, nor its charge the stable one. The cell has one defect for about 100 O, and a uniform background cancels any charge. Its O are matched to the perfect film's by the least movement, which also names any vacant site, and a distance from the defect is from the nearest of that site and its H. r²SCAN and LAK are meta-GGAs, and HSE06 is a screened hybrid. A shift is a core electron's binding energy, as XPS sees it, less its element's mean in the perfect cell. An initial-state shift has no hole, and is that of the depth of r²SCAN's 1s level, for the metals too. A shift with the hole comes from the cost in total energy of taking an electron from one atom's O 1s, In 3d, Ga 2p or Zn 2p shell and out of the cell, while the valence electrons relax, without spin, and the atoms and the other core electrons are held. That cost less the 1s level's depth is set against its mean over eight O, or two atoms of that metal, drawn at random from the perfect cell, and the difference is added to the initial-state shift. A defect's cell is aligned with the perfect one on the levels of the half of the atoms that lie furthest from the defect. The atoms described are any hydroxyl's O, the nearest metal to any H on metal and, where electrons are trapped, the nearby metal or pair of metals whose spheres gain most s electrons in r²SCAN. Beside an H, those must also match the metals that hold the electrons in our DFT code. If that leaves no O or no metal, the most changed one is added, which is that within 4 Å whose 1s level the defect moves most, up or down. In, Ga and Zn count as bonded to O within 2.65, 2.35 and 2.5 Å, and to H within 2.45, 2.2 and 2.25, and H to O within 1.3. An initial-state shift can have the wrong sign beside a defect: in our first 450 or so defects, r²SCAN's hole added 0.4 to 1.0 eV at a hydroxyl, and took 0.3 to 1.0 eV from a metal with trapped electrons, 0.2 ± 0.1 from a hydride's metal and 0.1 ± 0.2 from an O beside a vacancy. Beside a charged defect that was alone, with no free carriers, the shifts would be roughly 0.2 eV higher for each positive charge and lower for each negative one, which can be 100% of them, and that isn't added. The few drawn atoms leave the zero of the shifts with a hole unsure by about 0.04 eV, or 8% of a shift of 0.5 eV. In five defects' cells, a cutoff of 600 eV or four k-points moved r²SCAN's shifts by at most 0.01 eV, or 2% of their mean size. Between gases, such shifts were within about 5% of those of PySCF with all electrons, though each metal had only two or three gases. No larger cell was tried, and no second code has repeated a film. Against hydroxyls' measured O 1s shifts in eight crystalline hydroxides and oxyhydroxides, r²SCAN's were 14% (0.16 eV) off on average, mostly too small, which passes our bar of 25%. LAK's and HSE06's were 12% off. In amorphous InGaZnO₄, ZnGa₂O₄ and ZnAl₂O₄, seven separations of O 1s from a metal's line, less the same in that metal's own oxide, were 92% (0.23 eV) off in r²SCAN, which misses that bar, though the sources themselves scatter by 0.1 to 0.3 eV. The shifts of metal–metal bonds in GaSe and InSe had the right sign and were 33% too small, but are too few for a test. No shift at a vacancy or a hydride was checked. Sites with no such form, which can be most of them, give no value. Two sites that lead to one form count once, and a quantity is over those that have it in all its methods. The methods share their atoms, so they can agree on a difference that is only the sample's scatter."], "members": [{"member": "In:Ga:Zn = 1:0:2, cooled at 10 K/ps", "note": "Over 26 values, with a standard error of about 0.01. In 8, the form is shallow in r²SCAN, and may ionise in a larger cell. In 5, the form leaves a lasting rearrangement of the film. In 2, the form relaxes to another structure in HSE06. In 1, the form lies over another that a wider search found at its site.", "r²SCAN": 0.03}, {"member": "In:Ga:Zn = 1:1:4, cooled at 10 K/ps", "note": "Over 25 values, with a standard error of about 0.02. In 2, the form is shallow in r²SCAN, and may ionise in a larger cell. In 1, the form lies over another that a wider search found at its site. In 2, the form leaves a lasting rearrangement of the film.", "r²SCAN": 0.01}, {"member": "In:Ga:Zn = 0:1:2, cooled at 30 K/ps", "note": "Over 28 values, with a standard error of about 0.02. In 7, the form leaves a lasting rearrangement of the film.", "r²SCAN": -0.05}]}, {"quantity": "the mean over a film of the change from the perfect film in the number of the cell's O with an initial-state shift of over +0.8 eV at charge +2", "methods_and_checks": ["Plane-wave PAW DFT in VASP 6.6.1, with the potentials In_d, Ga_d_GW, Zn, O and H, at 450 eV, in a periodic amorphous cell of about 72 metal atoms, made self-consistent at the one k-point (¼, ¼, ¼). Each run begins with a rough one in PBEsol, which in a charged cell gives a BRMIX warning, as it starts from neutral atoms. Every run is a single point at a structure that r²SCAN relaxed in our DFT code, in a cell that a learned potential had quenched. A defect's structure is a minimum from a search about one site. It needn't be the lowest there, nor its charge the stable one. The cell has one defect for about 100 O, and a uniform background cancels any charge. Its O are matched to the perfect film's by the least movement, which also names any vacant site, and a distance from the defect is from the nearest of that site and its H. r²SCAN and LAK are meta-GGAs, and HSE06 is a screened hybrid. A shift is a core electron's binding energy, as XPS sees it, less its element's mean in the perfect cell. An initial-state shift has no hole, and is that of the depth of r²SCAN's 1s level, for the metals too. A shift with the hole comes from the cost in total energy of taking an electron from one atom's O 1s, In 3d, Ga 2p or Zn 2p shell and out of the cell, while the valence electrons relax, without spin, and the atoms and the other core electrons are held. That cost less the 1s level's depth is set against its mean over eight O, or two atoms of that metal, drawn at random from the perfect cell, and the difference is added to the initial-state shift. A defect's cell is aligned with the perfect one on the levels of the half of the atoms that lie furthest from the defect. The atoms described are any hydroxyl's O, the nearest metal to any H on metal and, where electrons are trapped, the nearby metal or pair of metals whose spheres gain most s electrons in r²SCAN. Beside an H, those must also match the metals that hold the electrons in our DFT code. If that leaves no O or no metal, the most changed one is added, which is that within 4 Å whose 1s level the defect moves most, up or down. In, Ga and Zn count as bonded to O within 2.65, 2.35 and 2.5 Å, and to H within 2.45, 2.2 and 2.25, and H to O within 1.3. An initial-state shift can have the wrong sign beside a defect: in our first 450 or so defects, r²SCAN's hole added 0.4 to 1.0 eV at a hydroxyl, and took 0.3 to 1.0 eV from a metal with trapped electrons, 0.2 ± 0.1 from a hydride's metal and 0.1 ± 0.2 from an O beside a vacancy. Beside a charged defect that was alone, with no free carriers, the shifts would be roughly 0.2 eV higher for each positive charge and lower for each negative one, which can be 100% of them, and that isn't added. The few drawn atoms leave the zero of the shifts with a hole unsure by about 0.04 eV, or 8% of a shift of 0.5 eV. In five defects' cells, a cutoff of 600 eV or four k-points moved r²SCAN's shifts by at most 0.01 eV, or 2% of their mean size. Between gases, such shifts were within about 5% of those of PySCF with all electrons, though each metal had only two or three gases. No larger cell was tried, and no second code has repeated a film. Against hydroxyls' measured O 1s shifts in eight crystalline hydroxides and oxyhydroxides, r²SCAN's were 14% (0.16 eV) off on average, mostly too small, which passes our bar of 25%. LAK's and HSE06's were 12% off. In amorphous InGaZnO₄, ZnGa₂O₄ and ZnAl₂O₄, seven separations of O 1s from a metal's line, less the same in that metal's own oxide, were 92% (0.23 eV) off in r²SCAN, which misses that bar, though the sources themselves scatter by 0.1 to 0.3 eV. The shifts of metal–metal bonds in GaSe and InSe had the right sign and were 33% too small, but are too few for a test. No shift at a vacancy or a hydride was checked. Sites with no such form, which can be most of them, give no value. Two sites that lead to one form count once, and a quantity is over those that have it in all its methods. The methods share their atoms, so they can agree on a difference that is only the sample's scatter."], "members": [{"member": "In:Ga:Zn = 1:0:2, cooled at 10 K/ps", "note": "Over 31 values, with a standard error of about 0.10. In 13, the form leaves a lasting rearrangement of the film. In 1, the form relaxes to another structure in HSE06. In 5, the form lies over another that a wider search found at its site.", "r²SCAN": 0.35}, {"member": "In:Ga:Zn = 1:1:4, cooled at 10 K/ps", "note": "Over 24 values, with a standard error of about 0.32. In 6, the form leaves a lasting rearrangement of the film. In 2, the form lies over another that a wider search found at its site.", "r²SCAN": 0.83}, {"member": "In:Ga:Zn = 0:1:2, cooled at 30 K/ps", "note": "Over 31 values, with a standard error of about 0.28. In 6, the form lies over another that a wider search found at its site. In 18, the form leaves a lasting rearrangement of the film.", "r²SCAN": 0.9}]}, {"quantity": "the mean over a film of the change from the perfect film in the number of the cell's O with an initial-state shift of over +0.8 eV at charge 0", "methods_and_checks": ["Plane-wave PAW DFT in VASP 6.6.1, with the potentials In_d, Ga_d_GW, Zn, O and H, at 450 eV, in a periodic amorphous cell of about 72 metal atoms, made self-consistent at the one k-point (¼, ¼, ¼). Each run begins with a rough one in PBEsol, which in a charged cell gives a BRMIX warning, as it starts from neutral atoms. Every run is a single point at a structure that r²SCAN relaxed in our DFT code, in a cell that a learned potential had quenched. A defect's structure is a minimum from a search about one site. It needn't be the lowest there, nor its charge the stable one. The cell has one defect for about 100 O, and a uniform background cancels any charge. Its O are matched to the perfect film's by the least movement, which also names any vacant site, and a distance from the defect is from the nearest of that site and its H. r²SCAN and LAK are meta-GGAs, and HSE06 is a screened hybrid. A shift is a core electron's binding energy, as XPS sees it, less its element's mean in the perfect cell. An initial-state shift has no hole, and is that of the depth of r²SCAN's 1s level, for the metals too. A shift with the hole comes from the cost in total energy of taking an electron from one atom's O 1s, In 3d, Ga 2p or Zn 2p shell and out of the cell, while the valence electrons relax, without spin, and the atoms and the other core electrons are held. That cost less the 1s level's depth is set against its mean over eight O, or two atoms of that metal, drawn at random from the perfect cell, and the difference is added to the initial-state shift. A defect's cell is aligned with the perfect one on the levels of the half of the atoms that lie furthest from the defect. The atoms described are any hydroxyl's O, the nearest metal to any H on metal and, where electrons are trapped, the nearby metal or pair of metals whose spheres gain most s electrons in r²SCAN. Beside an H, those must also match the metals that hold the electrons in our DFT code. If that leaves no O or no metal, the most changed one is added, which is that within 4 Å whose 1s level the defect moves most, up or down. In, Ga and Zn count as bonded to O within 2.65, 2.35 and 2.5 Å, and to H within 2.45, 2.2 and 2.25, and H to O within 1.3. An initial-state shift can have the wrong sign beside a defect: in our first 450 or so defects, r²SCAN's hole added 0.4 to 1.0 eV at a hydroxyl, and took 0.3 to 1.0 eV from a metal with trapped electrons, 0.2 ± 0.1 from a hydride's metal and 0.1 ± 0.2 from an O beside a vacancy. Beside a charged defect that was alone, with no free carriers, the shifts would be roughly 0.2 eV higher for each positive charge and lower for each negative one, which can be 100% of them, and that isn't added. The few drawn atoms leave the zero of the shifts with a hole unsure by about 0.04 eV, or 8% of a shift of 0.5 eV. In five defects' cells, a cutoff of 600 eV or four k-points moved r²SCAN's shifts by at most 0.01 eV, or 2% of their mean size. Between gases, such shifts were within about 5% of those of PySCF with all electrons, though each metal had only two or three gases. No larger cell was tried, and no second code has repeated a film. Against hydroxyls' measured O 1s shifts in eight crystalline hydroxides and oxyhydroxides, r²SCAN's were 14% (0.16 eV) off on average, mostly too small, which passes our bar of 25%. LAK's and HSE06's were 12% off. In amorphous InGaZnO₄, ZnGa₂O₄ and ZnAl₂O₄, seven separations of O 1s from a metal's line, less the same in that metal's own oxide, were 92% (0.23 eV) off in r²SCAN, which misses that bar, though the sources themselves scatter by 0.1 to 0.3 eV. The shifts of metal–metal bonds in GaSe and InSe had the right sign and were 33% too small, but are too few for a test. No shift at a vacancy or a hydride was checked. Sites with no such form, which can be most of them, give no value. Two sites that lead to one form count once, and a quantity is over those that have it in all its methods. The methods share their atoms, so they can agree on a difference that is only the sample's scatter."], "members": [{"member": "In:Ga:Zn = 1:0:2, cooled at 10 K/ps", "note": "Over 26 values, with a standard error of about 0.05. In 8, the form is shallow in r²SCAN, and may ionise in a larger cell. In 5, the form leaves a lasting rearrangement of the film. In 2, the form relaxes to another structure in HSE06. In 1, the form lies over another that a wider search found at its site.", "r²SCAN": 0.08}, {"member": "In:Ga:Zn = 1:1:4, cooled at 10 K/ps", "note": "Over 25 values, with a standard error of about 0.16. In 2, the form is shallow in r²SCAN, and may ionise in a larger cell. In 1, the form lies over another that a wider search found at its site. In 2, the form leaves a lasting rearrangement of the film.", "r²SCAN": 0.04}, {"member": "In:Ga:Zn = 0:1:2, cooled at 30 K/ps", "note": "Over 28 values, with a standard error of about 0.17. In 7, the form leaves a lasting rearrangement of the film.", "r²SCAN": -0.36}]}, {"quantity": "the mean over a film of the Ga 2p shift of a metal with a share of the trapped electrons at charge 0, with the hole, in eV", "methods_and_checks": ["Plane-wave PAW DFT in VASP 6.6.1, with the potentials In_d, Ga_d_GW, Zn, O and H, at 450 eV, in a periodic amorphous cell of about 72 metal atoms, made self-consistent at the one k-point (¼, ¼, ¼). Each run begins with a rough one in PBEsol, which in a charged cell gives a BRMIX warning, as it starts from neutral atoms. Every run is a single point at a structure that r²SCAN relaxed in our DFT code, in a cell that a learned potential had quenched. A defect's structure is a minimum from a search about one site. It needn't be the lowest there, nor its charge the stable one. The cell has one defect for about 100 O, and a uniform background cancels any charge. Its O are matched to the perfect film's by the least movement, which also names any vacant site, and a distance from the defect is from the nearest of that site and its H. r²SCAN and LAK are meta-GGAs, and HSE06 is a screened hybrid. A shift is a core electron's binding energy, as XPS sees it, less its element's mean in the perfect cell. An initial-state shift has no hole, and is that of the depth of r²SCAN's 1s level, for the metals too. A shift with the hole comes from the cost in total energy of taking an electron from one atom's O 1s, In 3d, Ga 2p or Zn 2p shell and out of the cell, while the valence electrons relax, without spin, and the atoms and the other core electrons are held. That cost less the 1s level's depth is set against its mean over eight O, or two atoms of that metal, drawn at random from the perfect cell, and the difference is added to the initial-state shift. A defect's cell is aligned with the perfect one on the levels of the half of the atoms that lie furthest from the defect. The atoms described are any hydroxyl's O, the nearest metal to any H on metal and, where electrons are trapped, the nearby metal or pair of metals whose spheres gain most s electrons in r²SCAN. Beside an H, those must also match the metals that hold the electrons in our DFT code. If that leaves no O or no metal, the most changed one is added, which is that within 4 Å whose 1s level the defect moves most, up or down. In, Ga and Zn count as bonded to O within 2.65, 2.35 and 2.5 Å, and to H within 2.45, 2.2 and 2.25, and H to O within 1.3. An initial-state shift can have the wrong sign beside a defect: in our first 450 or so defects, r²SCAN's hole added 0.4 to 1.0 eV at a hydroxyl, and took 0.3 to 1.0 eV from a metal with trapped electrons, 0.2 ± 0.1 from a hydride's metal and 0.1 ± 0.2 from an O beside a vacancy. Beside a charged defect that was alone, with no free carriers, the shifts would be roughly 0.2 eV higher for each positive charge and lower for each negative one, which can be 100% of them, and that isn't added. The few drawn atoms leave the zero of the shifts with a hole unsure by about 0.04 eV, or 8% of a shift of 0.5 eV. In five defects' cells, a cutoff of 600 eV or four k-points moved r²SCAN's shifts by at most 0.01 eV, or 2% of their mean size. Between gases, such shifts were within about 5% of those of PySCF with all electrons, though each metal had only two or three gases. No larger cell was tried, and no second code has repeated a film. Against hydroxyls' measured O 1s shifts in eight crystalline hydroxides and oxyhydroxides, r²SCAN's were 14% (0.16 eV) off on average, mostly too small, which passes our bar of 25%. LAK's and HSE06's were 12% off. In amorphous InGaZnO₄, ZnGa₂O₄ and ZnAl₂O₄, seven separations of O 1s from a metal's line, less the same in that metal's own oxide, were 92% (0.23 eV) off in r²SCAN, which misses that bar, though the sources themselves scatter by 0.1 to 0.3 eV. The shifts of metal–metal bonds in GaSe and InSe had the right sign and were 33% too small, but are too few for a test. No shift at a vacancy or a hydride was checked. Sites with no such form, which can be most of them, give no value. Two sites that lead to one form count once, and a quantity is over those that have it in all its methods. The methods share their atoms, so they can agree on a difference that is only the sample's scatter."], "members": [{"member": "In:Ga:Zn = 1:1:4, cooled at 10 K/ps", "note": "Over 12 values, with a standard error of about 0.05. In 3, the form leaves a lasting rearrangement of the film.", "r²SCAN": -0.31, "LAK": -0.31, "HSE06": -0.33}, {"member": "In:Ga:Zn = 0:1:2, cooled at 30 K/ps", "note": "Over 27 values, with a standard error of about 0.06. In 8, the form leaves a lasting rearrangement of the film.", "r²SCAN": -0.36, "LAK": -0.36, "HSE06": -0.39}], "agreement": {"margin": 0.08, "all methods": {"on_each_member's_sign": {"agree": 2, "disagree": 0}, "on_each_pair's_order": {"agree": 0, "disagree": 0, "too_close_to_tell": 1}}, "LAK against r²SCAN": {"on_each_member's_sign": {"agree": 2, "disagree": 0}, "on_each_pair's_order": {"agree": 0, "disagree": 0, "too_close_to_tell": 1}, "mean_difference": 0.0, "mean_absolute_difference_as_percent_of_the_mean_size": 0.0, "mean_absolute_difference_in_changes_between_members_as_percent_of_their_mean_size": null}, "HSE06 against r²SCAN": {"on_each_member's_sign": {"agree": 2, "disagree": 0}, "on_each_pair's_order": {"agree": 0, "disagree": 0, "too_close_to_tell": 1}, "mean_difference": -0.025, "mean_absolute_difference_as_percent_of_the_mean_size": 7.5, "mean_absolute_difference_in_changes_between_members_as_percent_of_their_mean_size": null}}}]}